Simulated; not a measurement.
{"formula": "Sr2Ag", "space_group": "C2/m", "property": "electric field gradients and quadrupole couplings", "method": {"name": "r²SCAN", "program": "dft", "known_error": "In our tests on 74 crystals, 83 quadrupole couplings of various elements lay typically 10% from the measured ones, and within 25% four times in five, though small ones can be far off."}, "notes": ["The gradients are for atoms at rest. Vzz is the tensor's principal value of largest size. A coupling is the size of eQVzz/h, for the isotope's tabulated quadrupole moment Q (Stone, IAEA, INDC(NDS)-0833, 2021). A site's number counts its element's sites in the structure's order."], "caution": "Some of these results are doubtful; see the notes after them.", "structure": {"cell": {"a": 14.457, "b": 4.364, "c": 9.555, "beta": 127.37}, "sites": [["Sr", "4i", 0.0801, 0, 0.38], ["Sr", "4i", 0.3243, 0, 0.9147], ["Ag", "4i", 0.3879, 0, 0.326]], "relaxed_in": "r²SCAN", "starting_structure": "a calculated one from the Alexandria database"}, "values": {"sites": {"Sr1": {"Vzz_1e21_V_per_m2": 1.78, "asymmetry": 0.06, "Vzz_axis": "at 82° to its shortest bond (to Ag)", "isotope": "87Sr", "quadrupole_coupling_size_MHz": 13.1, "highest_NQR_line_MHz": 2.18}, "Sr2": {"Vzz_1e21_V_per_m2": 1.21, "asymmetry": 0.95, "Vzz_axis": "at 89° to its shortest bond (to Ag)", "isotope": "87Sr", "quadrupole_coupling_size_MHz": 8.9, "highest_NQR_line_MHz": 1.37}, "Ag": {"Vzz_1e21_V_per_m2": -3.81, "asymmetry": 0.88}}}, "ground_state": {"method": "r²SCAN", "program": "dft", "energy_above_hull_meV_per_atom": 7, "magnetic_order": "none"}, "notes_on_the_results": {"notes": ["At Ag, a coarser mesh of k-points may change the gradient by up to a quarter, or by 0.04 × 10²¹ V/m² where it is small.", "Where the asymmetry is near 1, Vzz's sign and axis say little.", "The remaining notes are on the crystal's structure and ground state.", "Learned potentials relaxed some other structures of this formula and put them higher, and DFT didn't calculate them, so one may still be lower."]}, "run_times": {"this_property": ["r²SCAN single point with electric field gradients, 2 runs (6 atoms): 15 s (882 k-points) and 21 s (1,728 k-points) on 16 vCPUs (AMD EPYC)."]}}